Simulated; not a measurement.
{"formula": "K3SbS4", "space_group": "Cmc2_1", "property": "the optical frequencies, with the atoms that move in each", "method": {"name": "lattice dynamics at Γ, starting from the crystal as relaxed in r²SCAN+rVV10", "program": "our DFT code", "run_in": "r²SCAN+rVV10", "as_run": ["Our DFT code calculated the vibrations at Γ from displacements in r²SCAN+rVV10, for the relaxed crystal."], "in_general": "The harmonic frequencies at the zone centre of the primitive cell are calculated in the ground state's own method and magnetic order, for a metal or an insulator. They leave out the longitudinal shift, anharmonicity and the rest of the zone, so they can't show that a crystal is stable. Against 15 or more crystals' measurements, r²SCAN's and HSE06's highest frequency was typically 2 or 3% off, more if soft. Our DFT code gives the force constants, or VASP the forces on displaced atoms, from which our own scripts take them. The scripts impose the crystal's symmetry and the acoustic sum rule, and find the modes."}, "notes": ["Our DFT code calculated the vibrations at Γ from displacements in r²SCAN+rVV10, for the relaxed crystal."], "values": {"lowest_optical_vibration_at_Γ_in_cm⁻¹": 24, "highest_vibration_at_Γ_without_the_longitudinal_shift_in_cm⁻¹": 377}, "structure": {"cell": {"a": 10.585, "b": 11.229, "c": 7.64}, "sites": [["K", "4a", 0, 0.2026, 0], ["K", "8b", 0.2235, 0.4698, 0.0091], ["Sb", "4a", 0, 0.2552, 0.5009], ["S", "4a", 0, 0.07, 0.356], ["S", "4a", 0, 0.4106, 0.294], ["S", "8b", 0.1808, 0.2707, 0.6776]], "relaxed_in": "r²SCAN+rVV10", "starting_structure": "a measured one from the Crystallography Open Database"}, "notes_on_the_results": {"notes": ["Optical vibrations at Γ in cm⁻¹, each with the element that has the largest share of its kinetic energy: 24 (75% K), 50 (52% K), 54 (80% K), 59 (46% Sb), 62 (44% Sb), 64 (47% K), 68 (82% K), 86 (59% K), 87 (71% K), 88 (58% K), 89 (79% K), 96 (60% K), 106 (82% K), 117 (87% K), 117 (83% K), 134 (46% K), 134 (46% K), 135 (82% S), 140 (65% K), 144 (52% S), 148 (51% S), 151 (59% S), 152 (87% K), 152 (79% K), 156 (78% K), 156 (61% S), 160 (52% S), 180 (94% S), 181 (97% S), 182 (93% S), 182 (99% S), 198 (70% S), 199 (71% S), 199 (72% S), 200 (85% S), 203 (78% S), 204 (79% S), 353 (98% S), 354 (99% S), 363 (78% S), 365 (77% S), 368 (76% S), 371 (73% S), 374 (73% S), 377 (73% S). In a polar crystal these are the transverse frequencies.", "Each element's frequency in cm⁻¹, if one of its atoms moved in every primitive cell, all in step, with the other atoms held, as a root mean square over sites and directions: K 119, Sb 206 and S 232. The root mean square of all the frequencies at Γ, with the three acoustic ones as zero, is 194 cm⁻¹."]}, "run_times": {"this_calculation": ["Our DFT code, r²SCAN+rVV10 finite-difference Γ-point phonons with their ground state (16 atoms, 32 k-points): 89 s on 16 vCPUs (AMD EPYC)."]}}